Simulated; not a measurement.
{"material": "amorphous Al₅₃Ba₂₂Hf₁₃Sr₁₂ oxide", "family": "amorphous high-κ oxides", "design": {"base": "Al", "second": "Hf", "second_percent": 13, "third": "Ba", "third_percent": 22, "fourth": "Sr", "fourth_percent": 12, "nitrogen": 0}, "nominal_atomic_percent": {"Al": 22.13, "Ba": 9.19, "Hf": 5.43, "O": 58.25, "Sr": 5.01}, "method": "One cell of this glass, which learned potentials quenched from the melt and DFT then relaxed. One cell's values scatter about the glass's. Springs kept the hot anions from pairing. So fast a quench leaves more disorder than a real glass has, and the composition may really crystallise or unmix. VASP then calculated the cells in r²SCAN+rVV10 at one k-point, without spin. A cell counts as relaxed if no force is over 0.15 eV/Å. A learned potential proposes how the ions follow a strain or a field, and directions in which it slides are pinned. That can leave one cell's modulus a fifth too high. The moduli are Voigt's averages, an upper bound. Neighbours are counted within 1.32 times the cation's usual distance to its three nearest anions, and their means are over the cations. The mean bond length averages each kind of bond's median. The formation energy is from the elements' crystals and molecules, whose runs had their own cutoff and k-meshes, with no correction. The electrons' responses are plain r²SCAN's. The spectrum is of independent electrons on a finer mesh, with the empty bands raised by HSE06's shift. Tauc's line is fitted where α is 30,000 to 200,000 per cm, and no gap is given where it ends well below the cells' lowest transitions. The index is at 633 nm, from ε∞ in a finite field, with that spectrum's dispersion.", "check_against_measurements": {"summary": "Against measurements on dense films and bulk glasses of oxides and oxynitrides, this method's mean error, and its root-mean-square error in a change, were: density 1% low and 5% (45 cases); Young's modulus 18% low and 21% (29 cases); index 1% high and 3% (34 cases); dielectric constant κ 3% low and 37% (76 cases); Tauc gap 13% low and 23% (31 cases, and 1 with no value). Over amorphous materials of all sorts, they were 1% high and 2% for 50 bond lengths, and 1% high and 13% for 53 coordination numbers. No formation energy or thermal conductivity was compared.", "properties": {"density": {"bar": "met", "least_change_taken_as_resolved": "12%"}, "Young's modulus": {"bar": "missed, with an error in a change of 21% (23% among films), against a bar of 11% and 64% for predicting no change", "least_change_taken_as_resolved": "26%"}, "refractive index": {"bar": "missed, with an error in a change of 4.1% among films, against a bar of 3.5% and 19% for predicting no change", "least_change_taken_as_resolved": "7%"}, "dielectric constant κ": {"bar": "missed, with an error in a change of 37% (45% among films), against a bar of 15% and 90% for predicting no change", "least_change_taken_as_resolved": "57%"}, "Tauc gap": {"bar": "missed, with an error in a change of 23%, against a bar of 9% and 39% for predicting no change", "least_change_taken_as_resolved": "26%"}, "mean bond length": {"bar": "missed, with an error in a change of 2.7% among films, against a bar of 2% and 22% for predicting no change", "least_change_taken_as_resolved": "4%"}, "mean coordination number": {"bar": "missed, with an error in a change of 13% (15% among films), against a bar of 10% and 69% for predicting no change", "least_change_taken_as_resolved": "17%"}}}, "atoms_in_the_cell": {"Al": 22, "Ba": 9, "Hf": 6, "O": 59, "Sr": 5}, "density_g_per_cm3": 4.908, "youngs_modulus_gpa": 83.947, "mean_coordination": 5.429, "mean_bond_length_angstrom": 2.235, "formation_energy_ev_per_atom": -3.315, "static_dielectric_constant": 12.868, "refractive_index": 1.781, "tauc_gap_ev": 5.444, "bulk_modulus_gpa": 75.077, "shear_modulus_gpa": 31.952, "electronic_dielectric_constant": 3.104, "hse06_gap_between_levels_at_gamma_ev": 4.834, "failures": [], "structure_from_the_learned_potential": {"cubic_cell_side_angstrom": 11.352, "positions_angstrom": {"Al": [[2.581, 6.797, 4.965], [2.838, 0.638, 0.799], [3.845, 2.301, 2.747], [1.216, 10.124, 5.125], [7.026, 7.01, 0.493], [6.171, 4.041, 10.173], [10.367, 10.676, 9.66], [1.077, 1.352, 6.419], [6.987, 10.986, 6.95], [3.012, 3.42, 11.243], [11.279, 7.787, 4.991], [2.27, 4.954, 2.439], [6.746, 7.921, 7.451], [9.743, 9.25, 7.04], [8.767, 8.32, 9.823], [4.541, 6.876, 2.495], [1.495, 0.727, 3.406], [10.035, 1.941, 8.148], [4.766, 4.676, 4.164], [9.956, 0.214, 5.283], [11.001, 5.93, 6.769], [7.733, 1.516, 9.211]], "Ba": [[7.717, 3.749, 5.746], [2.11, 8.64, 1.324], [11.165, 2.497, 0.172], [4.128, 2.067, 6.354], [7.679, 7.617, 4.076], [4.021, 6.334, 10.44], [6.02, 10.477, 1.162], [7.253, 3.547, 1.826], [10.159, 9.622, 1.809]], "Hf": [[4.961, 5.682, 7.289], [1.54, 3.833, 8.268], [10.164, 5.947, 2.038], [2.228, 0.136, 9.463], [7.481, 0.285, 3.977], [0.233, 6.254, 10.529]], "O": [[1.792, 7.473, 10.221], [0.558, 4.872, 2.558], [1.648, 10.32, 3.447], [9.422, 0.839, 9.481], [9.833, 4.71, 6.606], [5.711, 5.834, 3.281], [3.608, 7.787, 3.687], [11.021, 3.11, 8.983], [3.411, 4.521, 8.111], [9.41, 9.694, 10.709], [0.511, 11.23, 10.351], [2.886, 3.441, 1.69], [2.124, 11.289, 6.036], [10.268, 4.919, 0.218], [0.023, 7.286, 0.892], [3.536, 6.869, 6.422], [4.238, 0.941, 1.754], [6.328, 9.944, 3.576], [7.326, 0.99, 2.189], [8.659, 10.623, 6.474], [5.48, 7.66, 1.228], [5.407, 7.376, 8.495], [6.068, 9.468, 6.912], [5.173, 3.145, 3.432], [6.719, 6.596, 6.333], [3.047, 5.178, 4.045], [8.407, 7.066, 1.591], [1.322, 0.859, 1.668], [7.243, 2.655, 10.44], [1.269, 3.152, 6.361], [10.839, 9.678, 8.323], [8.401, 2.529, 7.923], [10.886, 9.847, 5.55], [10.325, 7.581, 6.493], [2.784, 1.759, 3.997], [10.438, 7.564, 3.496], [8.831, 1.614, 4.864], [0.197, 1.052, 4.565], [1.723, 4.412, 10.507], [9.896, 6.964, 9.72], [5.146, 4.346, 5.806], [6.261, 4.585, 8.522], [3.071, 10.078, 8.44], [9.133, 4.704, 3.231], [0.771, 6.143, 5.355], [2.028, 1.631, 8.128], [6.195, 0.582, 5.678], [4.614, 3.839, 10.878], [8.315, 8.493, 8.079], [9.161, 10.618, 3.819], [1.616, 8.413, 5.318], [10.766, 0.992, 6.907], [6.847, 5.381, 11.154], [7.183, 8.224, 10.589], [6.667, 0.264, 8.6], [0.604, 5.704, 8.246], [3.299, 10.616, 11.147], [2.616, 1.771, 10.802], [3.165, 6.192, 1.557]], "Sr": [[11.0, 3.644, 4.536], [4.407, 9.693, 5.079], [8.867, 4.798, 9.077], [1.643, 8.213, 7.939], [5.205, 9.648, 9.302]]}}, "structure_relaxed_by_dft": {"cubic_cell_side_angstrom": 11.316, "positions_angstrom": {"Al": [[2.562, 6.776, 4.945], [2.835, 0.628, 0.786], [3.846, 2.29, 2.742], [1.217, 10.102, 5.104], [6.991, 6.998, 0.493], [6.156, 4.025, 10.136], [10.341, 10.642, 9.633], [1.084, 1.352, 6.405], [6.973, 10.958, 6.933], [3.002, 3.405, 11.205], [11.237, 7.791, 4.977], [2.247, 4.921, 2.433], [6.729, 7.896, 7.429], [9.715, 9.218, 7.025], [8.734, 8.296, 9.8], [4.516, 6.851, 2.485], [1.505, 0.728, 3.385], [10.002, 1.94, 8.111], [4.747, 4.658, 4.151], [9.923, 0.204, 5.267], [10.954, 5.911, 6.734], [7.713, 1.511, 9.192]], "Ba": [[7.675, 3.742, 5.708], [2.121, 8.62, 1.314], [11.118, 2.482, 0.168], [4.126, 2.049, 6.351], [7.664, 7.614, 4.076], [4.008, 6.316, 10.42], [6.019, 10.446, 1.135], [7.237, 3.56, 1.809], [10.139, 9.586, 1.806]], "Hf": [[4.938, 5.664, 7.271], [1.523, 3.829, 8.238], [10.126, 5.931, 2.04], [2.219, 0.123, 9.427], [7.449, 0.292, 3.96], [0.23, 6.223, 10.506]], "O": [[1.785, 7.452, 10.191], [0.536, 4.827, 2.546], [1.67, 10.286, 3.429], [9.4, 0.839, 9.453], [9.807, 4.67, 6.586], [5.695, 5.817, 3.268], [3.585, 7.756, 3.677], [10.979, 3.108, 8.956], [3.398, 4.525, 8.113], [9.376, 9.67, 10.683], [0.512, 11.19, 10.344], [2.88, 3.418, 1.684], [2.132, 11.26, 6.02], [10.214, 4.897, 0.219], [0.029, 7.254, 0.9], [3.516, 6.853, 6.407], [4.227, 0.926, 1.752], [6.3, 9.917, 3.57], [7.302, 1.001, 2.166], [8.642, 10.593, 6.459], [5.44, 7.643, 1.213], [5.393, 7.349, 8.472], [6.056, 9.441, 6.884], [5.179, 3.127, 3.427], [6.7, 6.575, 6.305], [3.03, 5.154, 4.034], [8.372, 7.059, 1.586], [1.32, 0.864, 1.651], [7.244, 2.658, 10.421], [1.273, 3.149, 6.334], [10.827, 9.648, 8.298], [8.363, 2.511, 7.886], [10.852, 9.796, 5.521], [10.263, 7.55, 6.465], [2.779, 1.765, 3.994], [10.408, 7.535, 3.479], [8.817, 1.613, 4.835], [0.197, 1.019, 4.54], [1.706, 4.392, 10.477], [9.859, 6.945, 9.698], [5.119, 4.332, 5.791], [6.249, 4.553, 8.482], [3.074, 10.046, 8.385], [9.084, 4.701, 3.244], [0.766, 6.136, 5.335], [2.005, 1.635, 8.11], [6.191, 0.605, 5.669], [4.607, 3.812, 10.846], [8.292, 8.474, 8.059], [9.121, 10.569, 3.805], [1.619, 8.395, 5.302], [10.735, 0.986, 6.878], [6.814, 5.379, 11.11], [7.146, 8.213, 10.557], [6.645, 0.263, 8.582], [0.587, 5.694, 8.216], [3.3, 10.57, 11.095], [2.627, 1.757, 10.747], [3.135, 6.164, 1.552]], "Sr": [[10.952, 3.608, 4.53], [4.369, 9.644, 5.091], [8.836, 4.79, 9.032], [1.66, 8.168, 7.906], [5.195, 9.624, 9.282]]}}, "run_times": ["melt and quench on the learned potential PET-MAD-S 1.6 (with VASP's single points, to correct its pressure), 6 runs (98 to 101 atoms): 5,209 to 8,674 s each on 4 vCPUs (AMD EPYC).", "r²SCAN+rVV10 relaxation in VASP, 6 runs (98 to 101 atoms): 376 to 1,388 s each on 16 vCPUs (AMD EPYC).", "r²SCAN response to a field in VASP, 4 runs (98 to 101 atoms): 1,447 to 1,989 s each on 16 vCPUs (AMD EPYC, Intel Xeon).", "r²SCAN+rVV10 force constants in VASP, 4 runs (98 to 101 atoms): 819 to 1,500 s each on 16 vCPUs (AMD EPYC, Intel Xeon).", "r²SCAN+rVV10 elastic constants in VASP, 6 runs (98 to 101 atoms): 766 to 2,584 s each on 16 vCPUs (AMD EPYC, Intel Xeon).", "HSE06 levels in VASP, 4 runs (98 to 101 atoms): 216 to 371 s each on 16 vCPUs (AMD EPYC).", "r²SCAN optical spectrum in VASP, 4 runs (98 to 101 atoms): 677 to 1,371 s each on 16 vCPUs (AMD EPYC)."]}